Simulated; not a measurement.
{"formula": "CaCo2Mn4O12", "space_group": "C2", "property": "relaxed structure and formation energy", "method": {"name": "r²SCAN+U+rVV10 (U = 2.3 eV on Co and 1.7 eV on Mn)", "program": "dft", "known_error": "On oxides and halides with a U in our tests, it missed measured formation enthalpies by 0.03 eV per atom and volumes by 2% on average. Its competing phases and elements may have used any of our builds. Put on one zero, their energies agreed within 0.13 meV per atom in nine of ten, but about one magnetic run in fifty ended in another state."}, "notes": ["A learned potential took the relaxation's first steps, and DFT finished it. No distortion of lower symmetry was looked for, except any that an order of spins or orbitals brings, so the crystal may be unstable against one.", "The hull is built from a list of measured and predicted phases of these elements, in the same method. Most of those were relaxed by a learned potential and then loosely by DFT, which in a few left the potential's cell as it was.", "The energies of the metals with a U, and of O₂, F₂ and Cl₂, each have a shift that is fitted to measured formation enthalpies.", "A label such as Mn1 counts that element's sites, in the structure's order.", "The formation energy is relative to fcc Ca, Co's fitted energy, Mn's fitted energy and O₂'s fitted energy.", "In our tests on oxides, the gap in r²SCAN with a U missed measured ones by 0.5 eV on average, and was about as often too wide as too narrow.", "r²SCAN+U+rVV10 can choose the wrong magnetic order, or give one to a crystal that really has none."], "caution": "Some of these results are doubtful; see the notes after them.", "values": {"formation_energy_eV_per_atom": -1.821, "energy_above_hull_meV_per_atom": 58, "band_gap_eV": 2.09, "gap_is_direct": false, "least_direct_gap_eV": 2.28, "density_g_per_cm3": 4.57, "volume_Å3_per_atom": 10.9, "magnetic_order": "ferromagnetic", "kind_of_order_is_decided_in_this_method": false, "net_moment_μB_per_formula_unit": 12.0, "dimensions_of_bonding": 2, "is_polar": true, "nearest_neighbours_Å": {"Mn–O": 1.87, "Co–O": 1.89, "Ca–O": 2.35}, "neighbours": {"Ca": "6 O (4 at 2.35 and 2 at 2.38 Å) [distorted CaO₆ trigonal prism]", "Co": "6 O at 1.89 to 1.95 Å [CoO₆ octahedron, angles 83 to 97°]", "Mn1 and Mn2": "6 O at 1.87 to 1.94 Å [MnO₆ octahedron, angles 83 to 98°]", "O1, O4 and O5": "1 Co at 1.92 to 1.95 Å, 2 Mn at 1.93 to 1.94 Å and 1 Ca at 2.35 to 2.38 Å", "O2, O3 and O6": "2 Mn at 1.87 to 1.88 Å and 1 Co at 1.89 to 1.90 Å"}, "shortest_distances_of_other_pairs_Å": {"Co–Mn": 2.82, "Mn–Mn": 2.82, "Ca–Co": 3.15, "Ca–Mn": 3.23}, "lowest_mixture_of_other_formulas": [{"formula": "MnO2", "space_group": "P4_2/mnm", "share_of_atoms": 0.395, "formation_energy_eV_per_atom": -1.849, "structure_is_from": "the Materials Project"}, {"formula": "Ca2Mn3O8", "space_group": "C2/m", "share_of_atoms": 0.342, "formation_energy_eV_per_atom": -2.432, "structure_is_from": "the Materials Project"}, {"formula": "Co3O4", "space_group": "Fd-3m", "share_of_atoms": 0.246, "formation_energy_eV_per_atom": -1.294, "structure_is_from": "the Materials Project"}, {"formula": "O2", "share_of_atoms": 0.018}], "energy_above_that_mixture_meV_per_atom": 58}, "structure": {"cell": {"a": 8.488, "b": 4.894, "c": 10.087, "beta": 98.64}, "sites": [["Ca", "2a", 0, -0.0064, 0], ["Co", "4c", 0.2101, 0.1558, 0.2733], ["Mn", "4c", 0.0435, 0.6535, 0.2781], ["Mn", "4c", 0.1239, 0.1556, 0.722], ["O", "4c", 0.0235, 0.3198, 0.1728], ["O", "4c", 0.0599, 0.9887, 0.3695], ["O", "4c", 0.1065, 0.4888, 0.63], ["O", "4c", 0.1382, 0.8256, 0.8278], ["O", "4c", 0.1898, 0.8208, 0.1728], ["O", "4c", 0.2268, 0.4889, 0.37]], "relaxed_in": "r²SCAN+U+rVV10 (U = 2.3 eV on Co and 1.7 eV on Mn)", "before_relaxation": {"source": "a calculated one from the Alexandria database", "space_group": "C2", "cell": {"a": 8.841, "b": 5.022, "c": 10.802, "beta": 99.74}, "sites": [["Ca", "2a", 0, 0, 0], ["Co", "4c", 0.2066, 0.1534, 0.2675], ["Mn", "4c", 0.0385, 0.6558, 0.2633], ["Mn", "4c", 0.1268, 0.1515, 0.7372], ["O", "4c", 0.0212, 0.3155, 0.1677], ["O", "4c", 0.0442, 0.9751, 0.3565], ["O", "4c", 0.1075, 0.4888, 0.6497], ["O", "4c", 0.1328, 0.8348, 0.8416], ["O", "4c", 0.1845, 0.8267, 0.1685], ["O", "4c", 0.2254, 0.4889, 0.3503]]}}, "notes_on_the_results": {"notes": ["Through its 6 O, Ca shares edges with 2 Co and 4 Mn, and corners with 2 Co and 4 Mn. Through its 6 O, Co shares edges with 1 Ca and 6 Mn, and a corner with 1 Ca. Through its 6 O, each Mn shares edges with 1 Ca, 3 Co and 3 Mn, and a corner with 1 Ca.", "The strongest bonds, judged by their lengths, form layers, and the shortest contact between those is O–O at 2.95 Å.", "Another structure of this formula, one from the Materials Project in space group P1, lies 2 meV per atom below the crystal, which counts as a tie, and has nearly the same volume.", "The magnetic order is undecided, since the lowest states are too close to rank with confidence.", "Occupations of the d shells' natural orbitals, out of 1 for each spin, with U = 2.3 eV on Co and 1.7 eV on Mn: Co, majority 0.99 × 3, 0.35 × 2 and minority 0.99 × 3, 0.33, 0.32; Mn1, majority 0.99 × 3, 0.51, 0.50 and minority 0.33, 0.32, 0.12 × 2, 0.11; Mn2, majority 0.99 × 3, 0.50 × 2 and minority 0.33, 0.32, 0.12 × 2, 0.11.", "The band gap is indirect, from a point near k = (0.17, 0.28, −0.11) to a point near k = (0.83, 0.28, −0.22). Both edges of the gap belong to the majority spin. The least direct gap within one spin lies at a point near k = (0, 0.45, 0). Here k is in the reciprocal axes of the conventional cell."]}, "run_times": {"relaxation_and_ground_state": ["The learned potential PET-OMat, first guess at the structure, which DFT may not use (19 atoms): 11 s on 4 vCPUs (AMD EPYC).", "r²SCAN+U+rVV10 single point, 40 runs (spin-polarised): from 9 s (19 atoms, 48 k-points, light settings) to 2.3 min (19 atoms, 120 k-points, light settings) on 16 vCPUs, summing to 22 min.", "r²SCAN+U+rVV10 single point (19 atoms, 50 k-points, light settings): 18 s on 4 vCPUs (AMD EPYC).", "r²SCAN+U+rVV10 search for the lowest filling of the orbitals, 2 runs (19 atoms, 15 k-points, spin-polarised, light settings): 13 to 14 min each on 4 vCPUs (AMD EPYC).", "r²SCAN+U+rVV10 relaxation, 4 runs (spin-polarised): from 43 s (19 atoms, 50 k-points, 8 steps) to 61 s (38 atoms, 100 k-points, 2 steps) on 16 vCPUs (AMD EPYC), summing to 3.2 min.", "r²SCAN+U+rVV10 single point with band energies, 3 runs (19 atoms, 200 k-points, spin-polarised): from 30 s (bands at 15 k-points) to 46 s (bands at 65 k-points) on 16 vCPUs (AMD EPYC), summing to 2.0 min.", "Together these used 9.0 vCPU-hours."]}}